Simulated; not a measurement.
{"formula": "PdC10N2H10Cl6", "space_group": "P-1", "property": "orbital make-up of the electronic states", "method": {"name": "r²SCAN+rVV10, with Löwdin's projections of the states", "program": "our DFT code", "known_error": "In our tests on 61 crystals, our DFT code and VASP agreed within 0.05 eV on a centre and 1 point on a share nine times in ten, but another choice of orbitals often changes a share by 10 to 60% of itself, and typically moves a centre by 0.1 eV, or by 0.3 for an early metal's d and 0.7 for a metal's p."}, "notes": ["Our DFT code projects the states on free atoms' orbitals, made orthogonal by Löwdin's method, and our own script averages over energy, so counts and shares are approximate.", "A shell's centre is the mean energy of the middle 80% of its filled states, over all its element's atoms, and its marks are the means around their 10% and 90% points. Its count includes its share of the bonds, so a formally empty shell has one too.", "Energies are from the valence-band top, and states are counted down to −12 eV. A shell may have gaps between its marks, so its centre is a mean and needn't be a level. Weight in a distant band can pull a mark far out, and the centre too.", "The shares of the highest filled and the lowest empty state are means over any states that are degenerate with them. Those within 0.3 eV can differ, since a flatter band nearby can outweigh that state.", "The rest of the states lies in shells that aren't named, such as most elements' outer s, or in no orbital, as between the atoms. Most metals' empty p shells aren't projected on, so their neighbours' counts and shares take in part of that weight.", "The remaining notes are on the crystal's structure and ground state.", "In a crystal of molecules, the gap in r²SCAN+rVV10 was typically 35 to 45% narrower than by G₀W₀ in our tests."], "caution": "Some of these results are doubtful; see the notes after them.", "structure": {"cell": {"a": 6.833, "b": 7.185, "c": 8.582, "alpha": 111.91, "beta": 93.11, "gamma": 95.44}, "sites": [["N", "2i", 0.2151, 0.647, 0.2304], ["H", "2i", 0.0905, 0.6232, 0.4372], ["H", "2i", 0.175, 0.9945, 0.6106], ["H", "2i", 0.1773, 0.4944, 0.1605], ["H", "2i", 0.346, 0.6771, 0.0289], ["H", "2i", 0.4361, 0.0528, 0.1812], ["Pd", "1a", 0, 0, 0], ["C", "2i", 0.1652, 0.7266, 0.3888], ["C", "2i", 0.2098, 0.9305, 0.481], ["C", "2i", 0.3025, 0.0493, 0.4034], ["C", "2i", 0.3119, 0.7571, 0.1564], ["C", "2i", 0.3579, 0.9633, 0.2407], ["Cl", "2i", 0.1085, 0.7347, 0.7842], ["Cl", "2i", 0.2124, 0.2272, 0.936], ["Cl", "2i", 0.3479, 0.3059, 0.5117]], "relaxed_in": "r²SCAN+rVV10", "starting_structure": "a measured one from the Crystallography Open Database"}, "values": {"filled_shells": {"N 2p": {"electrons_per_atom": 3.1, "centre_eV": -6.98, "lower_mark_eV": -10.4, "upper_mark_eV": -3.2}, "H 1s": {"electrons_per_atom": 0.6, "centre_eV": -6.81, "lower_mark_eV": -10.3, "upper_mark_eV": -4.8}, "Pd 4d": {"electrons_per_atom": 8.8, "centre_eV": -1.36, "lower_mark_eV": -3.9, "upper_mark_eV": 0.0}, "C 2p": {"electrons_per_atom": 2.6, "centre_eV": -5.74, "lower_mark_eV": -9.5, "upper_mark_eV": -2.2}, "Cl 3p": {"electrons_per_atom": 5.4, "centre_eV": -2.48, "lower_mark_eV": -5.2, "upper_mark_eV": -0.7}}, "shares_within_0.3_eV_of_the_valence_band_top_percent": {"Pd 4d": 62, "Cl 3p": 31, "C 2p": 3, "the rest": 4}, "shares_within_0.3_eV_of_the_conduction_band_bottom_percent": {"Cl 3p": 45, "Pd 4d": 42, "C 2p": 5, "N 2p": 1, "the rest": 6}, "shares_of_the_highest_filled_state_percent": {"Pd 4d": 56, "Cl 3p": 40, "C 2p": 2, "the rest": 2}, "shares_of_the_lowest_empty_state_percent": {"Cl 3p": 42, "Pd 4d": 41, "C 2p": 8, "N 2p": 3, "the rest": 7}}, "ground_state": {"method": "r²SCAN+rVV10", "program": "our DFT code", "energy_above_hull_meV_per_atom": 200, "magnetic_order": "none"}, "notes_on_the_results": {"notes": ["What a shell has below the lowest energy that is counted, as in the 2s bands of N, O and F, is left out, so its count can be short. That limit may run through a band here, so the marks and centres of N 2p and H 1s may depend on it."]}, "run_times": {"this_property": ["Our DFT code, r²SCAN+rVV10 single point with density of states (29 atoms, 4×4×4 k-mesh, 504-point k-mesh for the density of states): 56 s on 16 vCPUs (AMD EPYC)."]}}